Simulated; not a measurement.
{"formula": "CuPu3S6", "space_group": "Cmc2_1", "property": "relaxed structure and formation energy", "method": {"name": "r²SCAN", "program": "dft", "known_error": "On compounds of Pa to Cm in our tests, with or without rVV10, it missed over 50 measured formation enthalpies by 0.07 to 0.08 eV per atom and 147 volumes by 2.2% on average."}, "notes": ["A learned potential took the relaxation's first steps, and DFT finished it. No distortion of lower symmetry was looked for, except any that an order of spins or orbitals brings, so the crystal may be unstable against one.", "The values with spin–orbit coupling rest on a further run, with no atom moved and the spins started along c. All the others leave it out. With Pa to Cm we haven't tested the coupling's effect on the formation energy against measurement, and it can differ much between functionals and between programs.", "The hull is built from a list of measured and predicted phases of these elements, in the same method. Most of those were relaxed by a learned potential and then loosely by DFT, which in a few left the potential's cell as it was.", "In our tests the cohesive energies of 22 transition metals missed by 0.4 eV per atom on average, and a compound carries its elements' errors in proportion.", "In our tests the cohesive energies of Th to Cm missed by up to 1 eV per atom.", "The density takes Pu's mass number as 244.", "The states at the Fermi level are averaged over about 0.1 eV.", "A label such as Pu1 counts that element's sites, in the structure's order.", "Our list of phases has no other structure of this formula, so none was compared.", "A partly filled 5f shell has several states in r²SCAN, and a calculation can end in one that is up to 0.1 eV per atom above the lowest, with another gap and another ranking of the magnetic orders.", "The moments on plutonium are the spins alone, without the orbital moment, which opposes the spin and is usually as large or larger. The real moments on plutonium, and their order, may be quite different, or they may vanish. With five 5f electrons plutonium's real moment is about 1 μB at most, and with six it is zero, so a larger spin here doesn't mean a larger real moment.", "Plutonium has no stable isotope, so this crystal is radioactive.", "r²SCAN puts the filled 5f levels of plutonium too high and the empty ones too low, which can close a gap, and then makes its magnetic order unreliable.", "r²SCAN can give a metal moments that are too large, or that the real one lacks, and can choose the wrong order."], "caution": "Some of these results are doubtful; see the notes after them.", "structure": {"cell": {"a": 10.667, "b": 13.22, "c": 6.38}, "sites": [["Cu", "4a", 0, 0.1942, 0], ["Pu", "4a", 0, 0.3878, 0.3634], ["Pu", "8b", 0.1776, 0.1051, 0.4371], ["S", "4a", 0, 0.034, 0.1401], ["S", "4a", 0, 0.221, 0.642], ["S", "8b", 0.1615, 0.4762, 0.6513], ["S", "8b", 0.1691, 0.2685, 0.1645]], "relaxed_in": "r²SCAN", "before_relaxation": {"source": "a calculated one from the Alexandria database", "space_group": "Cmc2_1", "cell": {"a": 10.602, "b": 13.03, "c": 6.333}, "sites": [["Cu", "4a", 0, 0.1967, 0], ["Pu", "4a", 0, 0.3911, 0.3557], ["Pu", "8b", 0.1786, 0.1034, 0.4381], ["S", "4a", 0, 0.0335, 0.1442], ["S", "4a", 0, 0.2209, 0.6349], ["S", "8b", 0.1613, 0.4713, 0.6467], ["S", "8b", 0.1721, 0.2681, 0.1654]]}}, "values": {"formation_energy_eV_per_atom": -1.694, "energy_above_hull_meV_per_atom": 7, "cohesive_energy_eV_per_atom": 4.83, "band_gap_eV": 0.0, "states_at_fermi_level_per_eV_per_atom": 0.84, "unenhanced_sommerfeld_coefficient_mJ_per_K2_per_mol_of_atoms": 1.97, "density_g_per_cm3": 7.29, "volume_Å3_per_atom": 22.49, "magnetic_order": "ferromagnetic", "kind_of_order_is_decided_in_this_method": false, "net_moment_μB_per_formula_unit": 13.0, "formation_energy_with_spin_orbit_eV_per_atom": -1.701, "band_gap_with_spin_orbit_eV": 0.0, "states_at_fermi_level_with_spin_orbit_per_eV_per_atom": 1.0, "dimensions_of_bonding": 3, "is_polar": true, "nearest_neighbours_Å": {"Cu–S": 2.3, "Pu–S": 2.71}, "neighbours": {"Cu": "4 S (1 at 2.30 and 3 at 2.31 Å) [CuS₄ tetrahedron, angles 102 to 122°]", "Pu1 and Pu2": "7 S at 2.71 to 2.94 Å", "S1": "1 Cu at 2.30 Å and 4 Pu (2 at 2.84 and 2 at 2.94 Å)", "S2 and S4": "1 Cu at 2.31 Å and 3 Pu at 2.71 to 2.83 Å", "S3": "4 Pu (1 at 2.72, 2 at 2.78 and 1 at 2.83 Å)"}, "shortest_distances_of_other_pairs_Å": {"Cu–Pu": 3.45, "Pu–Pu": 3.79}, "lowest_mixture_of_other_formulas": [{"formula": "Pu3S5", "space_group": "Pnma", "share_of_atoms": 0.8, "formation_energy_eV_per_atom": -2.052, "structure_is_by_analogy": true}, {"formula": "CuS", "space_group": "R-3m", "share_of_atoms": 0.2, "formation_energy_eV_per_atom": -0.293, "structure_is_from": "our own calculations"}], "energy_above_that_mixture_meV_per_atom": 7}, "notes_on_the_results": {"notes": ["Through its 4 S, Cu shares edges with 3 Pu, and corners with 7 Pu. Through its 7 S, Pu1 shares edges with 1 Cu and 8 Pu, and corners with 1 Cu and 2 Pu. Through its 7 S, Pu2 shares a face with 1 Pu, edges with 1 Cu and 5 Pu, and corners with 3 Cu and 5 Pu.", "The search of magnetic orders also led to another form, with space group Cmc2_1 and 22.50 Å³ per atom, which is 5 meV per atom lower. That form is ferromagnetic, with moments of up to 4.37 μB within atomic spheres.", "The formation energy is relative to fcc Cu, distorted δ-Pu (not its usual form, antiferromagnetic in r²SCAN, unlike the real metal) and orthorhombic S₈.", "The CuS in the mixture lies 8 meV per atom below a measured form, which is in space group P6_3/mmc (COD 9009723).", "The relaxed crystal is itself among the listed phases, one from Alexandria.", "The magnetic order is undecided, since the lowest states are too close to rank with confidence.", "The gap depends on the order: in r²SCAN and on the same k-points, another state, with opposed spins and no net moment, has a gap of 0.22 eV.", "Spin–orbit coupling's change in the states at the Fermi level is so large that it may come from a sharp peak in the density of states, and is then unreliable."]}, "run_times": {"relaxation_and_ground_state": ["The learned potential PET-OMat, first guess at the structure, which DFT may not use (20 atoms): 8 s on 4 vCPUs (AMD EPYC).", "r²SCAN single point (20 atoms, 24 k-points, spin-polarised): 13 min on 4 vCPUs (Intel Xeon).", "r²SCAN single point, 18 runs (spin-polarised): from 2.9 min (20 atoms, 120 k-points, light settings) to 49 min (40 atoms, 108 k-points) on 16 vCPUs, summing to 2.9 h.", "r²SCAN relaxation, 5 runs (spin-polarised): from 7.0 min (20 atoms, 90 k-points, 7 steps) to 53 min (40 atoms, 54 k-points, 7 steps) on 16 vCPUs, summing to 2.1 h.", "r²SCAN relaxation, 3 runs (spin-polarised, 7 steps): from 31 min (20 atoms, 200 k-points) to 3.2 h (40 atoms, 54 k-points) on 32 vCPUs (Intel Xeon), summing to 4.8 h.", "r²SCAN relaxation, with its SCF unconverged, 3 runs (spin-polarised): from 3.8 min (20 atoms, 192 k-points) to 11 min (20 atoms, 200 k-points) on 16 vCPUs, summing to 25 min.", "r²SCAN single point with band energies, 5 runs (20 atoms, 192 k-points, spin-polarised): from 5.2 min to 62 min (both of those: bands at 104 k-points) on 16 vCPUs, summing to 2.3 h.", "r²SCAN single point with band energies (20 atoms, 192 k-points, bands at 104 k-points, spin-polarised): 23 min on 32 vCPUs (Intel Xeon).", "r²SCAN single point with density of states (20 atoms, 54 k-points, 432-point k-mesh for the density of states, spin-polarised): 4.8 min on 16 vCPUs (AMD EPYC).", "r²SCAN+SOC single point with density of states (20 atoms, 54 k-points, 432-point k-mesh for the density of states): 23 min on 16 vCPUs (AMD EPYC).", "Together these used 301 vCPU-hours."]}}